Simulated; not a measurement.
{"material": "amorphous AlSmO₃ on InAs", "family": "amorphous insulators on silicon, germanium and other cubic channels", "design": {"channel": "InAs", "host": "Sm", "guest": "Al", "share": 0.5, "nitrogen": 0}, "what": "one periodic stack of amorphous AlSmO₃ and InAs(001), with two interfaces", "formula": "Al32In48Sm32As40O108", "method": "A stack is periodic, with two abrupt interfaces on InAs(001), and has no native oxide, interlayer, hydrogen or fixed charge. Both of the channel's faces end in In. The insulator has just enough extra anions to take the electrons of the faces' cut bonds. The insulator was melted and quenched between the faces by the learned potential PET-MAD, with every mass set to 25 u, under restraints that keep the channel whole, its back bonds free of anions, the anions apart and the film unpolarised. Then r²SCAN relaxed it for up to about eight steps at one k-point, with the channel's inner planes held, and lined up the two sides by the potentials at their atoms. The insulator's edges are medians over 6 cells of the glass alone, which PET-MAD quenched and r²SCAN relaxed. They are from PBE0 with 1/ε∞ of exact exchange, in one snapshot of PET-MAD's zero-point and 300 K vibrations. The channel's edges are HSE06's at r²SCAN's lattice, with the valence edge raised as spin–orbit coupling raises r²SCAN's. The code is our DFT code, but for the channel's lattice and spin–orbit shift and the glass's ε∞, which are VASP's.", "check_against_measurements": {"summary": "This method failed its check, against internal photoemission from one group on 12 channels and photoemission from seven groups on silicon. Between channels, a change in the insulator's conduction edge over the channel's valence edge was 0.68 eV off (root mean square), where 0.5 was allowed and predicting no change gives 0.70. A change of insulator was 0.69 eV off for electrons, against 0.64, and 0.87 for holes, against 0.92. Without silica, both were about twice as far off as predicting no change. Against internal photoemission, the conduction edges of insulators other than silica lay 0.5 eV too low on silicon, on average, and 0.5 eV too high on germanium. Barriers for holes were 0.7 eV too high on average, and Al₂O₃'s and HfO₂'s on silicon 0.9 to 2.3 eV too high. Nine of the alloy channels weren't compared, SiGe among them. The channel's gap, which the barrier for electrons subtracts, is unchecked, as are the density, the permittivity and the bonds.", "properties": {}}, "known_limit": "Where our DFT code holds a lanthanide's 4f shell in the core, it uses pslibrary's PAW files with an added f projector. That projector was set by agreement with VASP, so a repeat in VASP isn't wholly independent.", "caveats": ["The potential feels no long-range field, and it sets where the ions near the interface end up, and so the interface's dipole. Melting eight pairs again in r²SCAN moved their mean barriers by up to 0.7 eV, and the standard errors leave that out.", "A stack has a gap if r²SCAN gives it over 0.3 eV at its one k-point. The others are averaged in, and the mean is unsound if they are the majority.", "The learned potential treated Sm as Y. DFT has Sm with its 4f shell in the core, so the edges leave out any 4f levels.", "By our own rule, a cell is partly crystallised if its cations' strongest Bragg peak is over half a perfect crystal's. Glassy ones have 0.15 to 0.4 of it, and some lie between.", "The hybrid's gaps of these glasses can miss those of real films by about 2 eV either way. Silica's is 9.9 eV against a measured 8.9 (Afanas'ev and Stesmans, 2000)."], "against_photoemission": "This very pair wasn't compared. In the check's Al₂O₃ on InAs, the insulator's conduction edge over the channel's valence edge is 0.26 eV above one group's measured value, and the barrier for holes is 0.80 eV above what follows from that group's gap of the insulator. This design may miss by another amount.", "this_stack": {"electron_barrier_ev": 3.146, "hole_barrier_ev": 2.846, "r2scan_gap_at_one_k_point_ev": 1.219}, "mean_of_all_stacks": {"electron_barrier_ev": 3.504, "hole_barrier_ev": 2.487, "percent_with_a_gap": 100.0}, "partly_crystallised": false, "strongest_bragg_peak_of_the_cations": 0.23, "mean_atom_of_the_channel_faces": {"bonds_to_insulator_anions": 2.188, "bonds_to_insulator_cations": 0.375, "bonds_along_the_face": 0.0, "share_with_under_four_bonds": 0.0}, "largest_force_left_ev_angstrom": 0.311, "quench_ps": 13.8, "structure_from_learned_potential": {"lattice_angstrom": [[12.219, 0.0, 0.0], [0.0, 12.219, 0.0], [0.0, 0.0, 33.527]], "sites_fractional": [["In", 0.0065, 0.0259, 0.4659], ["In", 0.2787, 0.2311, 0.4609], ["In", 0.9632, 0.476, 0.4634], ["In", 0.2576, 0.7796, 0.4538], ["In", 0.4959, 0.9822, 0.4331], ["In", 0.7522, 0.2737, 0.4524], ["In", 0.4817, 0.4919, 0.4519], ["In", 0.7627, 0.7609, 0.4573], ["As", 0.1189, 0.3644, 0.4195], ["As", 0.3713, 0.1275, 0.4009], ["As", 0.1095, 0.8855, 0.4126], ["As", 0.3636, 0.6313, 0.4114], ["As", 0.6221, 0.3853, 0.4073], ["As", 0.8781, 0.1311, 0.4145], ["As", 0.6418, 0.8579, 0.4038], ["As", 0.8771, 0.6228, 0.4137], ["In", 0.0041, 0.2535, 0.3664], ["In", 0.2406, 0.9934, 0.3633], ["In", 0.0014, 0.7506, 0.3654], ["In", 0.2382, 0.4925, 0.3685], ["In", 0.5025, 0.2553, 0.3621], ["In", 0.7606, 0.0071, 0.3642], ["In", 0.4927, 0.7399, 0.3628], ["In", 0.7533, 0.5054, 0.3638], ["As", 0.125, 0.125, 0.3189], ["As", 0.375, 0.375, 0.3189], ["As", 0.125, 0.625, 0.3189], ["As", 0.375, 0.875, 0.3189], ["As", 0.625, 0.125, 0.3189], ["As", 0.875, 0.375, 0.3189], ["As", 0.625, 0.625, 0.3189], ["As", 0.875, 0.875, 0.3189], ["In", 0.0, 0.0, 0.2733], ["In", 0.25, 0.25, 0.2733], ["In", 0.0, 0.5, 0.2733], ["In", 0.25, 0.75, 0.2733], ["In", 0.5, 0.0, 0.2733], ["In", 0.75, 0.25, 0.2733], ["In", 0.5, 0.5, 0.2733], ["In", 0.75, 0.75, 0.2733], ["As", 0.125, 0.375, 0.2278], ["As", 0.375, 0.125, 0.2278], ["As", 0.125, 0.875, 0.2278], ["As", 0.375, 0.625, 0.2278], ["As", 0.625, 0.375, 0.2278], ["As", 0.875, 0.125, 0.2278], ["As", 0.625, 0.875, 0.2278], ["As", 0.875, 0.625, 0.2278], ["In", 0.0, 0.25, 0.1822], ["In", 0.25, 0.0, 0.1822], ["In", 0.0, 0.75, 0.1822], ["In", 0.25, 0.5, 0.1822], ["In", 0.5, 0.25, 0.1822], ["In", 0.75, 0.0, 0.1822], ["In", 0.5, 0.75, 0.1822], ["In", 0.75, 0.5, 0.1822], ["As", 0.125, 0.125, 0.1367], ["As", 0.375, 0.375, 0.1367], ["As", 0.125, 0.625, 0.1367], ["As", 0.375, 0.875, 0.1367], ["As", 0.625, 0.125, 0.1367], ["As", 0.875, 0.375, 0.1367], ["As", 0.625, 0.625, 0.1367], ["As", 0.875, 0.875, 0.1367], ["In", 0.0076, 0.9914, 0.0911], ["In", 0.261, 0.2421, 0.0932], ["In", 0.9954, 0.5089, 0.0911], ["In", 0.2478, 0.7521, 0.0892], ["In", 0.495, 0.0055, 0.0906], ["In", 0.7516, 0.2493, 0.0926], ["In", 0.4912, 0.5059, 0.0898], ["In", 0.7524, 0.7534, 0.09], ["As", 0.1411, 0.3861, 0.0538], ["As", 0.3678, 0.124, 0.0423], ["As", 0.145, 0.8927, 0.0406], ["As", 0.3566, 0.62, 0.0394], ["As", 0.6328, 0.3848, 0.0492], ["As", 0.8698, 0.1129, 0.0499], ["As", 0.6374, 0.8961, 0.0461], ["As", 0.8857, 0.6415, 0.0416], ["In", 0.015, 0.2442, 0.0213], ["In", 0.2396, 0.0343, 0.982], ["In", 0.0018, 0.7865, 0.9984], ["In", 0.2042, 0.4942, 0.991], ["In", 0.5122, 0.252, 0.009], ["In", 0.7289, 0.0461, 0.9951], ["In", 0.5146, 0.7501, 0.0147], ["In", 0.7567, 0.505, 0.0029], ["O", 0.8786, 0.1356, 0.5856], ["O", 0.4644, 0.7593, 0.5339], ["Sm", 0.2088, 0.5916, 0.8238], ["Al", 0.5161, 0.2295, 0.5835], ["O", 0.537, 0.0056, 0.4931], ["O", 0.2724, 0.428, 0.9401], ["Sm", 0.765, 0.4549, 0.8042], ["O", 0.0465, 0.7253, 0.8039], ["O", 0.2367, 0.3703, 0.8363], ["Al", 0.5647, 0.8251, 0.7305], ["O", 0.0914, 0.8218, 0.5995], ["O", 0.9035, 0.3617, 0.001], ["O", 0.6342, 0.6335, 0.9912], ["O", 0.5852, 0.2237, 0.8652], ["O", 0.9128, 0.6568, 0.9079], ["O", 0.8045, 0.7552, 0.5152], ["O", 0.9984, 0.2992, 0.9235], ["Al", 0.3964, 0.9894, 0.5065], ["O", 0.3655, 0.9058, 0.4644], ["O", 0.7989, 0.4392, 0.587], ["Al", 0.7512, 0.2722, 0.7376], ["Al", 0.3346, 0.7893, 0.5474], ["Al", 0.9492, 0.8037, 0.6091], ["O", 0.2958, 0.3641, 0.6707], ["O", 0.124, 0.9748, 0.825], ["Al", 0.5691, 0.7601, 0.5692], ["O", 0.692, 0.0458, 0.8234], ["O", 0.9413, 0.6679, 0.5951], ["Sm", 0.1472, 0.3756, 0.8957], ["O", 0.4428, 0.4169, 0.8798], ["O", 0.739, 0.1242, 0.7357], ["O", 0.3567, 0.1246, 0.5017], ["Al", 0.9603, 0.9236, 0.6864], ["O", 0.4261, 0.3401, 0.5593], ["Sm", 0.3806, 0.2155, 0.6587], ["Sm", 0.1339, 0.361, 0.6448], ["Sm", 0.5564, 0.48, 0.5679], ["O", 0.0531, 0.503, 0.9535], ["O", 0.9815, 0.2685, 0.5458], ["O", 0.5031, 0.7507, 0.8515], ["Al", 0.0739, 0.8581, 0.9222], ["Al", 0.5093, 0.2897, 0.746], ["O", 0.284, 0.9121, 0.6365], ["Sm", 0.8037, 0.2854, 0.5489], ["O", 0.4642, 0.1799, 0.7152], ["Sm", 0.8273, 0.5895, 0.5562], ["O", 0.0969, 0.4738, 0.6937], ["Sm", 0.6166, 0.0937, 0.685], ["Al", 0.0195, 0.1894, 0.5896], ["O", 0.3867, 0.5966, 0.7124], ["O", 0.5591, 0.2312, 0.6406], ["O", 0.3716, 0.3728, 0.4664], ["Sm", 0.4163, 0.0474, 0.7642], ["O", 0.6925, 0.203, 0.5028], ["Al", 0.8372, 0.8918, 0.5318], ["O", 0.9055, 0.8951, 0.7333], ["Sm", 0.808, 0.0032, 0.772], ["O", 0.3824, 0.0171, 0.9439], ["O", 0.1189, 0.061, 0.5959], ["O", 0.1059, 0.1449, 0.981], ["O", 0.5477, 0.9704, 0.728], ["O", 0.9993, 0.5414, 0.5206], ["O", 0.6079, 0.5221, 0.8112], ["Sm", 0.1247, 0.9351, 0.5436], ["O", 0.0555, 0.8072, 0.8744], ["O", 0.7071, 0.0315, 0.6316], ["O", 0.667, 0.6288, 0.9054], ["O", 0.8261, 0.526, 0.8566], ["Sm", 0.2645, 0.0329, 0.8741], ["O", 0.6368, 0.7104, 0.7056], ["O", 0.4738, 0.7627, 0.766], ["Al", 0.0268, 0.081, 0.8358], ["O", 0.5846, 0.1045, 0.5643], ["O", 0.3905, 0.1603, 0.5984], ["O", 0.2322, 0.3056, 0.5153], ["O", 0.873, 0.905, 0.5849], ["O", 0.4331, 0.9476, 0.8179], ["Al", 0.3508, 0.4113, 0.5192], ["O", 0.5089, 0.7873, 0.9505], ["Al", 0.1756, 0.2615, 0.8095], ["Al", 0.1795, 0.0196, 0.6434], ["O", 0.3177, 0.9378, 0.5472], ["Sm", 0.6075, 0.8664, 0.821], ["Sm", 0.0367, 0.6161, 0.6565], ["O", 0.2553, 0.7764, 0.8205], ["O", 0.1701, 0.5575, 0.7637], ["O", 0.6941, 0.8466, 0.7637], ["O", 0.7271, 0.2751, 0.7952], ["Al", 0.211, 0.7887, 0.6283], ["Sm", 0.8133, 0.7273, 0.7293], ["Sm", 0.4146, 0.3003, 0.8357], ["Sm", 0.5091, 0.1527, 0.9175], ["O", 0.85, 0.6073, 0.7794], ["O", 0.8151, 0.4738, 0.9436], ["O", 0.2769, 0.7206, 0.5892], ["Al", 0.9174, 0.1835, 0.6753], ["O", 0.0976, 0.9593, 0.6815], ["Sm", 0.9008, 0.7031, 0.8409], ["O", 0.9971, 0.2442, 0.6388], ["Sm", 0.9831, 0.0979, 0.9343], ["O", 0.1133, 0.5495, 0.8787], ["O", 0.7628, 0.9924, 0.5098], ["O", 0.468, 0.3114, 0.9537], ["Sm", 0.4873, 0.5774, 0.7692], ["Al", 0.6466, 0.0713, 0.5168], ["O", 0.6511, 0.639, 0.5669], ["Al", 0.0484, 0.6189, 0.9193], ["Al", 0.6393, 0.1835, 0.8197], ["Al", 0.5999, 0.9968, 0.5994], ["O", 0.7788, 0.8393, 0.8468], ["O", 0.3504, 0.8753, 0.8874], ["O", 0.5984, 0.1358, 0.9768], ["O", 0.079, 0.326, 0.7784], ["Al", 0.1194, 0.8298, 0.8279], ["O", 0.4383, 0.8105, 0.69], ["O", 0.8314, 0.39, 0.4892], ["O", 0.1021, 0.5048, 0.6056], ["O", 0.5764, 0.9721, 0.9006], ["O", 0.213, 0.7679, 0.5153], ["O", 0.1195, 0.1856, 0.8511], ["O", 0.3824, 0.5775, 0.8188], ["O", 0.9032, 0.0399, 0.6613], ["Al", 0.4289, 0.8781, 0.6439], ["O", 0.5658, 0.4961, 0.6352], ["O", 0.2465, 0.5114, 0.5342], ["O", 0.5045, 0.9954, 0.6394], ["O", 0.9558, 0.1216, 0.792], ["O", 0.4912, 0.7673, 0.6167], ["O", 0.6297, 0.3442, 0.7248], ["O", 0.9329, 0.0491, 0.873], ["Sm", 0.1589, 0.0732, 0.7318], ["Al", 0.3823, 0.8231, 0.8397], ["Al", 0.838, 0.0261, 0.6138], ["O", 0.2297, 0.125, 0.6739], ["Al", 0.4171, 0.4292, 0.9308], ["O", 0.1035, 0.7293, 0.948], ["O", 0.9289, 0.8038, 0.6601], ["Al", 0.7979, 0.5691, 0.9051], ["O", 0.3592, 0.1765, 0.8775], ["Sm", 0.6837, 0.3622, 0.6415], ["Sm", 0.1383, 0.633, 0.5556], ["O", 0.0009, 0.1766, 0.7181], ["O", 0.4724, 0.5079, 0.5124], ["O", 0.1541, 0.2704, 0.5898], ["O", 0.517, 0.2014, 0.7896], ["O", 0.7947, 0.2588, 0.6818], ["O", 0.6373, 0.8847, 0.5715], ["O", 0.2567, 0.1702, 0.7801], ["Sm", 0.3025, 0.7718, 0.7285], ["Sm", 0.7619, 0.9867, 0.885], ["O", 0.4177, 0.3937, 0.7606], ["O", 0.9182, 0.6036, 0.7023], ["O", 0.875, 0.3528, 0.7524], ["O", 0.149, 0.9861, 0.9228], ["O", 0.4707, 0.5628, 0.9339], ["Al", 0.4599, 0.9023, 0.9219], ["Al", 0.5755, 0.6551, 0.9444], ["Sm", 0.9987, 0.5076, 0.7478], ["Sm", 0.266, 0.1656, 0.5553], ["Sm", 0.5184, 0.5746, 0.8648], ["Al", 0.9705, 0.2447, 0.7629], ["O", 0.9678, 0.904, 0.954], ["O", 0.6341, 0.3185, 0.5778], ["O", 0.1314, 0.0732, 0.5036], ["O", 0.2799, 0.9458, 0.741], ["Al", 0.9407, 0.4022, 0.9536], ["O", 0.1861, 0.718, 0.6724], ["Sm", 0.2749, 0.4613, 0.7235], ["O", 0.972, 0.9069, 0.5107], ["Sm", 0.1036, 0.3921, 0.5454], ["Sm", 0.5116, 0.6434, 0.6647], ["O", 0.8077, 0.0649, 0.9416]]}, "structure_after_r2scan": {"lattice_angstrom": [[12.219, 0.0, 0.0], [0.0, 12.219, 0.0], [0.0, 0.0, 33.527]], "sites_fractional": [["In", 0.9319, 0.0268, 0.4812], ["In", 0.3082, 0.2053, 0.4624], ["In", 0.9719, 0.4537, 0.4589], ["In", 0.2459, 0.7662, 0.4495], ["In", 0.4959, 0.9698, 0.4317], ["In", 0.74, 0.2649, 0.4461], ["In", 0.4757, 0.4888, 0.454], ["In", 0.7983, 0.7701, 0.4557], ["As", 0.1319, 0.3501, 0.4195], ["As", 0.3773, 0.1166, 0.3977], ["As", 0.0993, 0.8883, 0.4149], ["As", 0.3608, 0.6208, 0.4095], ["As", 0.6168, 0.3926, 0.4058], ["As", 0.872, 0.1227, 0.4133], ["As", 0.6496, 0.8497, 0.4042], ["As", 0.8911, 0.6163, 0.4131], ["In", 0.0052, 0.2512, 0.3673], ["In", 0.2329, 0.9853, 0.3642], ["In", 0.0062, 0.7526, 0.3653], ["In", 0.2344, 0.4857, 0.3676], ["In", 0.5037, 0.2563, 0.3619], ["In", 0.7533, 0.0005, 0.3638], ["In", 0.4931, 0.7383, 0.3638], ["In", 0.7561, 0.5086, 0.3641], ["As", 0.125, 0.125, 0.3189], ["As", 0.375, 0.375, 0.3189], ["As", 0.125, 0.625, 0.3189], ["As", 0.375, 0.875, 0.3189], ["As", 0.625, 0.125, 0.3189], ["As", 0.875, 0.375, 0.3189], ["As", 0.625, 0.625, 0.3189], ["As", 0.875, 0.875, 0.3189], ["In", 0.0, 0.0, 0.2733], ["In", 0.25, 0.25, 0.2733], ["In", 0.0, 0.5, 0.2733], ["In", 0.25, 0.75, 0.2733], ["In", 0.5, 0.0, 0.2733], ["In", 0.75, 0.25, 0.2733], ["In", 0.5, 0.5, 0.2733], ["In", 0.75, 0.75, 0.2733], ["As", 0.125, 0.375, 0.2278], ["As", 0.375, 0.125, 0.2278], ["As", 0.125, 0.875, 0.2278], ["As", 0.375, 0.625, 0.2278], ["As", 0.625, 0.375, 0.2278], ["As", 0.875, 0.125, 0.2278], ["As", 0.625, 0.875, 0.2278], ["As", 0.875, 0.625, 0.2278], ["In", 0.0, 0.25, 0.1822], ["In", 0.25, 0.0, 0.1822], ["In", 0.0, 0.75, 0.1822], ["In", 0.25, 0.5, 0.1822], ["In", 0.5, 0.25, 0.1822], ["In", 0.75, 0.0, 0.1822], ["In", 0.5, 0.75, 0.1822], ["In", 0.75, 0.5, 0.1822], ["As", 0.125, 0.125, 0.1367], ["As", 0.375, 0.375, 0.1367], ["As", 0.125, 0.625, 0.1367], ["As", 0.375, 0.875, 0.1367], ["As", 0.625, 0.125, 0.1367], ["As", 0.875, 0.375, 0.1367], ["As", 0.625, 0.625, 0.1367], ["As", 0.875, 0.875, 0.1367], ["In", 0.0108, 0.9871, 0.091], ["In", 0.2644, 0.2381, 0.0933], ["In", 0.9973, 0.505, 0.0912], ["In", 0.2466, 0.753, 0.0892], ["In", 0.4976, 0.0031, 0.0899], ["In", 0.7533, 0.2477, 0.0928], ["In", 0.4927, 0.504, 0.0907], ["In", 0.7528, 0.753, 0.0894], ["As", 0.1374, 0.3756, 0.0549], ["As", 0.363, 0.1145, 0.0415], ["As", 0.1365, 0.8854, 0.0372], ["As", 0.3562, 0.618, 0.0419], ["As", 0.6324, 0.3813, 0.0502], ["As", 0.8722, 0.1092, 0.051], ["As", 0.6443, 0.899, 0.0453], ["As", 0.8874, 0.6377, 0.0417], ["In", 0.0183, 0.2331, 0.0185], ["In", 0.2265, 0.0228, 0.9792], ["In", 0.9924, 0.7779, 0.9926], ["In", 0.202, 0.4961, 0.9965], ["In", 0.5115, 0.2449, 0.012], ["In", 0.7425, 0.0542, 0.9925], ["In", 0.5156, 0.7485, 0.0199], ["In", 0.7546, 0.5029, 0.0047], ["O", 0.8669, 0.0843, 0.5791], ["O", 0.4531, 0.7955, 0.5302], ["Sm", 0.227, 0.559, 0.8217], ["Al", 0.5188, 0.2084, 0.5845], ["O", 0.541, 0.9787, 0.4917], ["O", 0.2817, 0.429, 0.9493], ["Sm", 0.7734, 0.4173, 0.8071], ["O", 0.0535, 0.6809, 0.8005], ["O", 0.2337, 0.3514, 0.833], ["Al", 0.5621, 0.7968, 0.7271], ["O", 0.0811, 0.7695, 0.6037], ["O", 0.9076, 0.3461, 0.9979], ["O", 0.6354, 0.6346, 0.9964], ["O", 0.5812, 0.2226, 0.8648], ["O", 0.925, 0.6337, 0.9048], ["O", 0.7487, 0.7403, 0.5131], ["O", 0.0041, 0.3071, 0.9187], ["Al", 0.4026, 0.9373, 0.5059], ["O", 0.3714, 0.875, 0.459], ["O", 0.7672, 0.4378, 0.5615], ["Al", 0.7503, 0.2301, 0.7429], ["Al", 0.3182, 0.7728, 0.5453], ["Al", 0.9359, 0.7616, 0.6117], ["O", 0.2978, 0.3176, 0.6643], ["O", 0.1074, 0.9389, 0.8101], ["Al", 0.5632, 0.7614, 0.5636], ["O", 0.6743, 0.0217, 0.8289], ["O", 0.9261, 0.6277, 0.5964], ["Sm", 0.1782, 0.3591, 0.8989], ["O", 0.4199, 0.4189, 0.8844], ["O", 0.7367, 0.0827, 0.7439], ["O", 0.3532, 0.0738, 0.4984], ["Al", 0.9502, 0.8916, 0.6864], ["O", 0.4531, 0.3206, 0.558], ["Sm", 0.3719, 0.1567, 0.6568], ["Sm", 0.1209, 0.2857, 0.652], ["Sm", 0.582, 0.4583, 0.5672], ["O", 0.0565, 0.5027, 0.9577], ["O", 0.9694, 0.2318, 0.5416], ["O", 0.4997, 0.7296, 0.8516], ["Al", 0.06, 0.8472, 0.9159], ["Al", 0.506, 0.2565, 0.7456], ["O", 0.274, 0.8869, 0.6361], ["Sm", 0.7931, 0.2634, 0.5431], ["O", 0.4606, 0.1472, 0.7162], ["Sm", 0.833, 0.5869, 0.5431], ["O", 0.1042, 0.4328, 0.6945], ["Sm", 0.6223, 0.0613, 0.6895], ["Al", 0.0005, 0.1451, 0.5845], ["O", 0.4122, 0.5707, 0.7038], ["O", 0.5525, 0.1965, 0.6427], ["O", 0.3927, 0.349, 0.4696], ["Sm", 0.3978, 0.0238, 0.7651], ["O", 0.6703, 0.1938, 0.4962], ["Al", 0.7853, 0.8697, 0.5357], ["O", 0.9181, 0.8728, 0.7362], ["Sm", 0.8182, 0.9677, 0.7826], ["O", 0.3705, 0.0124, 0.9432], ["O", 0.0905, 0.0095, 0.5967], ["O", 0.1043, 0.1436, 0.974], ["O", 0.5399, 0.9399, 0.7339], ["O", 0.0023, 0.5198, 0.5163], ["O", 0.6016, 0.4568, 0.8115], ["Sm", 0.0803, 0.8841, 0.5409], ["O", 0.0457, 0.795, 0.868], ["O", 0.7046, 0.9858, 0.6329], ["O", 0.6802, 0.6508, 0.9121], ["O", 0.7891, 0.5225, 0.86], ["Sm", 0.2741, 0.0221, 0.8726], ["O", 0.6377, 0.6835, 0.7026], ["O", 0.4804, 0.7326, 0.7647], ["Al", 0.0291, 0.0517, 0.8282], ["O", 0.5863, 0.0844, 0.5638], ["O", 0.3888, 0.1394, 0.5922], ["O", 0.2508, 0.2645, 0.5172], ["O", 0.8723, 0.864, 0.5825], ["O", 0.4091, 0.9306, 0.8242], ["Al", 0.3667, 0.3833, 0.5218], ["O", 0.5041, 0.7823, 0.9565], ["Al", 0.1699, 0.2391, 0.8087], ["Al", 0.1565, 0.982, 0.6432], ["O", 0.2837, 0.913, 0.543], ["Sm", 0.5925, 0.8494, 0.8135], ["Sm", 0.0477, 0.5681, 0.6526], ["O", 0.2556, 0.7496, 0.8251], ["O", 0.2055, 0.5616, 0.7551], ["O", 0.6966, 0.8193, 0.7593], ["O", 0.7313, 0.2369, 0.7981], ["Al", 0.2108, 0.7569, 0.6275], ["Sm", 0.8151, 0.7012, 0.7252], ["Sm", 0.4236, 0.3132, 0.8322], ["Sm", 0.5071, 0.1513, 0.919], ["O", 0.8485, 0.5776, 0.7792], ["O", 0.816, 0.4728, 0.9462], ["O", 0.2812, 0.6971, 0.5874], ["Al", 0.9078, 0.1515, 0.6728], ["O", 0.0891, 0.9101, 0.6813], ["Sm", 0.8946, 0.6811, 0.8377], ["O", 0.9557, 0.2152, 0.6304], ["Sm", 0.9864, 0.1129, 0.9205], ["O", 0.1333, 0.5328, 0.8816], ["O", 0.7672, 0.9969, 0.5102], ["O", 0.4741, 0.3094, 0.9567], ["Sm", 0.5083, 0.5441, 0.7626], ["Al", 0.6372, 0.0625, 0.5142], ["O", 0.6289, 0.6393, 0.5747], ["Al", 0.0605, 0.6058, 0.9188], ["Al", 0.6312, 0.1594, 0.8219], ["Al", 0.5963, 0.9775, 0.5994], ["O", 0.7769, 0.8246, 0.8384], ["O", 0.3483, 0.852, 0.8944], ["O", 0.6025, 0.1329, 0.9796], ["O", 0.0747, 0.3146, 0.7796], ["Al", 0.1177, 0.7969, 0.8228], ["O", 0.4438, 0.7909, 0.6869], ["O", 0.8386, 0.3661, 0.4807], ["O", 0.1012, 0.4538, 0.6034], ["O", 0.5707, 0.9637, 0.9076], ["O", 0.2069, 0.7337, 0.5118], ["O", 0.1162, 0.1526, 0.8498], ["O", 0.4027, 0.5414, 0.816], ["O", 0.901, 0.0086, 0.6607], ["Al", 0.4197, 0.8662, 0.6433], ["O", 0.5714, 0.4676, 0.6358], ["O", 0.2553, 0.4732, 0.5337], ["O", 0.4939, 0.9848, 0.6387], ["O", 0.9772, 0.1018, 0.782], ["O", 0.4893, 0.7827, 0.6094], ["O", 0.6303, 0.3049, 0.7265], ["O", 0.9204, 0.0273, 0.8606], ["Sm", 0.1277, 0.0187, 0.7385], ["Al", 0.3755, 0.8014, 0.8471], ["Al", 0.8352, 0.986, 0.6131], ["O", 0.1973, 0.097, 0.6699], ["Al", 0.4222, 0.4293, 0.9361], ["O", 0.1034, 0.7269, 0.9442], ["O", 0.8984, 0.7784, 0.6612], ["Al", 0.7974, 0.5698, 0.9088], ["O", 0.349, 0.1819, 0.8789], ["Sm", 0.6731, 0.325, 0.6507], ["Sm", 0.1446, 0.5918, 0.5547], ["O", 0.0117, 0.1757, 0.7087], ["O", 0.4728, 0.5014, 0.5142], ["O", 0.1358, 0.2159, 0.5893], ["O", 0.512, 0.1782, 0.791], ["O", 0.7816, 0.2037, 0.6868], ["O", 0.6518, 0.8774, 0.5648], ["O", 0.2388, 0.1397, 0.7792], ["Sm", 0.3014, 0.7287, 0.7275], ["Sm", 0.756, 0.9542, 0.8885], ["O", 0.4177, 0.3655, 0.757], ["O", 0.9307, 0.5736, 0.7019], ["O", 0.8685, 0.3207, 0.7507], ["O", 0.1352, 0.9744, 0.918], ["O", 0.4939, 0.552, 0.9365], ["Al", 0.4544, 0.8938, 0.9271], ["Al", 0.5806, 0.6582, 0.9489], ["Sm", 0.0195, 0.5025, 0.7514], ["Sm", 0.2515, 0.1037, 0.5533], ["Sm", 0.5406, 0.5555, 0.8657], ["Al", 0.9791, 0.2313, 0.7558], ["O", 0.9424, 0.8789, 0.945], ["O", 0.6486, 0.2835, 0.586], ["O", 0.0749, 0.0415, 0.5132], ["O", 0.2708, 0.9094, 0.7402], ["Al", 0.9455, 0.4021, 0.953], ["O", 0.1995, 0.6746, 0.6694], ["Sm", 0.2916, 0.4374, 0.7124], ["O", 0.921, 0.8574, 0.5007], ["Sm", 0.1062, 0.3474, 0.5447], ["Sm", 0.5285, 0.6344, 0.6525], ["O", 0.8136, 0.0736, 0.9371]]}, "definitions": "The barrier for holes is the channel's valence edge less the insulator's, and that for electrons is the insulator's conduction edge less the channel's. By our own rule, the glass's valence edge passes over one filled level for every 20 anions, which in oxides usually puts it 0.2 to 0.7 eV under the highest, and with nitrogen can put it further. Its conduction edge passes over up to as many empty levels that are spread over fewer than ten atoms.", "run_times": ["r²SCAN and HSE06 on the channel's crystal in our DFT code (8 atoms): 52 s on 16 vCPUs (AMD EPYC).", "melt, quench and vibrations of the glass with PET-MAD, 6 runs (105 atoms): 2,243 to 2,611 s each on 4 vCPUs (AMD EPYC).", "r²SCAN relaxation of the glass in our DFT code, 6 runs (105 atoms): 200 to 678 s each on 16 vCPUs (AMD EPYC, Intel Xeon).", "levels of the glass in our DFT code, once with HSE06 and twice with dielectric-dependent PBE0, 6 runs (105 atoms): 163 to 250 s each on 16 vCPUs (AMD EPYC).", "melt and quench of the insulator on the channel with PET-MAD, 10 runs (260 atoms): 699 to 1,397 s each on 16 vCPUs (AMD EPYC, Intel Xeon).", "r²SCAN relaxation of the stack in our DFT code, 10 runs (260 atoms): 432 to 1,750 s each on 16 vCPUs (AMD EPYC, Intel Xeon)."]}